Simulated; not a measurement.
{"formula": "C12H12F12", "space_group": "P-1", "property": "spin–orbit splittings at the band edges", "method": {"name": "r²SCAN with spin–orbit coupling", "program": "dft", "known_error": "In our tests on 11 semiconductors with no atom heavier than tellurium, r²SCAN's split-off energies were typically 5% under the measured ones (in Carrier and Wei, arXiv:cond-mat/0403409), while its gaps are usually too narrow, and its spin splittings have had only one test against measurement (Sakano et al., arXiv:1205.3005)."}, "notes": ["The bands, and so the gap, were made self-consistent with spin–orbit coupling, with no atom moved.", "The crystal has an inversion, which with time reversal keeps every level twofold, so no band's spins are split.", "Coordinates of k are in the reciprocal axes of the conventional cell.", "The remaining notes are on the crystal's structure and ground state.", "In a crystal of molecules, the gap in r²SCAN+rVV10 was typically 35 to 45% narrower than by G₀W₀ in our tests."], "values": {"r²SCAN_gap_without_the_coupling_eV": 6.95, "r²SCAN_gap_with_the_coupling_eV": 6.95, "valence_top_at": "zone-boundary point k = (0.5, 0.5, 0.5)", "conduction_bottom_at": "zone-boundary point k = (0.5, 0, 0)", "valence_spin_splitting_meV": 0, "valence_spin_splitting_coefficient_α_eV_Å": 0, "conduction_spin_splitting_meV": 0, "conduction_spin_splitting_coefficient_α_eV_Å": 0}, "structure": {"cell": {"a": 6.142, "b": 6.43, "c": 8.797, "alpha": 71.19, "beta": 82.19, "gamma": 88.85}, "sites": [["C", "2i", 0.0604, 0.3869, 0.1615], ["C", "2i", 0.0768, 0.6378, 0.089], ["C", "2i", 0.1179, 0.7082, 0.9037], ["C", "2i", 0.2307, 0.6699, 0.3367], ["C", "2i", 0.2572, 0.7305, 0.1519], ["C", "2i", 0.3828, 0.7951, 0.4026], ["H", "2i", 0.0238, 0.3351, 0.2935], ["H", "2i", 0.0773, 0.292, 0.8735], ["H", "2i", 0.1222, 0.8869, 0.8519], ["H", "2i", 0.2191, 0.3191, 0.1316], ["H", "2i", 0.2786, 0.6508, 0.8659], ["H", "2i", 0.2591, 0.4948, 0.3893], ["F", "2i", 0.0188, 0.7134, 0.3916], ["F", "2i", 0.2704, 0.9547, 0.0848], ["F", "2i", 0.3203, 1.0011, 0.3828], ["F", "2i", 0.3775, 0.6928, 0.5636], ["F", "2i", 0.4086, 0.1999, 0.6658], ["F", "2i", 0.458, 0.6548, 0.1067]], "relaxed_in": "r²SCAN+rVV10", "starting_structure": "a measured one from the Crystallography Open Database"}, "ground_state": {"method": "r²SCAN+rVV10", "program": "dft", "energy_above_hull_meV_per_atom": 225, "magnetic_order": "none"}, "notes_on_the_results": {"notes": ["Without the coupling, neither edge is a threefold level that lies clear of the other bands, so no split-off energy is given.", "The remaining notes are on the crystal's structure and ground state.", "Its volume ends 11% smaller than in the measured structure from which it began. The calculation leaves out thermal and zero-point expansion."]}, "run_times": {"this_property": ["r²SCAN single point, 2 runs (36 atoms): 7 s (36 k-points) and 9 s (120 k-points) on 16 vCPUs (AMD EPYC).", "r²SCAN single point with band energies, 3 runs (36 atoms, 36 k-points): from 9 s (bands at 30 k-points) to 22 s (bands at 146 k-points) on 16 vCPUs (AMD EPYC), summing to 44 s.", "r²SCAN+SOC single point with band energies (36 atoms, 36 k-points, with a search for the band edges over many further k-points): 19 s on 16 vCPUs (AMD EPYC).", "Together these used 21 vCPU-minutes."]}}